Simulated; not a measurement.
{"formula": "Ca2Al2SiO7", "space_group": "P-42_1m", "property": "orbital make-up of the electronic states", "method": {"name": "r²SCAN, with Löwdin's projections of the states", "program": "our DFT code", "known_error": "In our tests on 61 crystals, our DFT code and VASP agreed within 0.05 eV on a centre and 1 point on a share nine times in ten, but another choice of orbitals often changes a share by 10 to 60% of itself, and typically moves a centre by 0.1 eV, or by 0.3 for an early metal's d and 0.7 for a metal's p."}, "notes": ["Our DFT code projects the states on free atoms' orbitals, made orthogonal by Löwdin's method, and our own script averages over energy, so counts and shares are approximate.", "A shell's centre is the mean energy of the middle 80% of its filled states, over all its element's atoms, and its marks are the means around their 10% and 90% points. Its count includes its share of the bonds, so a formally empty shell has one too.", "What a shell has below the lowest energy that is counted, as in the 2s bands of N, O and F, is left out, so its count can be short.", "Energies are from the valence-band top, and states are counted down to −12 eV. A shell may have gaps between its marks, so its centre is a mean and needn't be a level. Weight in a distant band can pull a mark far out, and the centre too.", "The shares of the highest filled and the lowest empty state are means over any states that are degenerate with them. Those within 0.3 eV can differ, since a flatter band nearby can outweigh that state.", "The empty d shell of Ca is projected on for the shares, and not for the counts.", "The d shell of Ca is wide enough to take in part of the neighbours' states, so its weight in the filled states can be too high.", "The remaining notes are on the crystal's structure and ground state.", "A real form can lie above another if it is made at high pressure or temperature. DFT can also misrank two forms, as r²SCAN puts rutile above anatase, and hcp Co above bcc.", "The gap in r²SCAN is typically 20 to 30% too narrow, by our tests."], "caution": "Some of these results are doubtful; see the notes after them.", "values": {"filled_shells": {"Al 3p": {"electrons_per_atom": 0.7, "centre_eV": -3.22, "lower_mark_eV": -5.4, "upper_mark_eV": -0.8}, "Si 3p": {"electrons_per_atom": 0.9, "centre_eV": -4.6, "lower_mark_eV": -5.7, "upper_mark_eV": -3.2}, "O 2p": {"electrons_per_atom": 5.2, "centre_eV": -2.29, "lower_mark_eV": -5.1, "upper_mark_eV": -0.4}}, "shares_within_0.3_eV_of_the_valence_band_top_percent": {"O 2p": 93, "Ca 3d": 3, "Al 3p": 2, "the rest": 2}, "shares_within_0.3_eV_of_the_conduction_band_bottom_percent": {"Ca 3d": 8, "O 2p": 6, "Al 3p": 2, "the rest": 84}, "shares_of_the_highest_filled_state_percent": {"O 2p": 96, "Ca 3d": 2, "Al 3p": 1, "the rest": 2}, "shares_of_the_lowest_empty_state_percent": {"Ca 3d": 7, "O 2p": 4, "Al 3p": 1, "the rest": 88}}, "structure": {"cell": {"a": 7.605, "c": 5.121}, "sites": [["Ca", "4e", 0.1555, 0.6555, 0.4847], ["Al", "4e", 0.3556, 0.8556, 0.0262], ["Si", "2a", 0, 0, 0], ["O", "2c", 0, 0.5, 0.822], ["O", "4e", 0.3549, 0.8549, 0.6915], ["O", "8f", 0.0932, 0.151, 0.8213]], "relaxed_in": "r²SCAN", "starting_structure": "a calculated one from the Alexandria database"}, "ground_state": {"method": "r²SCAN", "program": "our DFT code", "energy_above_hull_meV_per_atom": 23, "magnetic_order": "none"}, "notes_on_the_results": {"notes": ["The rest of the states lies in shells that aren't named, such as most elements' outer s, or in no orbital, as between the atoms. At the conduction-band bottom it is so large that the named shells are a poor description. Most metals' empty p shells aren't projected on, so their neighbours' counts and shares take in part of that weight.", "The remaining notes are on the crystal's structure and ground state.", "The crystal lies 23 meV per atom above another structure of this formula, one from the Materials Project in space group P2_1."]}, "run_times": {"this_property": ["Our DFT code, r²SCAN single point with density of states, 2 runs (24 atoms, 80 k-points, 704-point k-mesh for the density of states): 39 to 41 s each on 16 vCPUs (AMD EPYC).", "Of these, the runs added for the analysis of the shells (methods run: r²SCAN) used 10 vCPU-minutes.", "Of these, the runs added for the analysis of the band edges (methods run: r²SCAN) used 11 vCPU-minutes.", "A calculation may also rest on runs that weren't added for it."]}}